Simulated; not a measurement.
{"material": "amorphous Ge₃₃As₃₀Sb₆Te₃₁", "nominal_atomic_percent": {"As": 30.0, "Ge": 33.0, "Sb": 6.0, "Te": 31.0}, "how_its_cells_were_made": "A learned potential (a NEP) cooled 6 melts of about 100 atoms (starting temperature 1200 K) at 0.7 K/ps, under 0.3 GPa, and another, PET-MAD, annealed them. VASP, in r²SCAN+rVV10 without spin, then relaxed each glass's atoms and volume at 0 K. The melts were cooled under a load, which was chosen to bring six trial glasses near their measured densities. So fast a quench leaves more disorder than a real glass has, and the composition may really crystallise or unmix.", "cell": "Number 1 of 6. One cell's values scatter about the glass's.", "atoms_in_the_cell": {"As": 30, "Ge": 33, "Sb": 6, "Te": 31}, "structure": {"method": "A learned potential's quench, last relaxed in r²SCAN+rVV10 by our DFT code.", "cubic_cell_side_angstrom": 14.256, "positions_angstrom": {"As": [[2.29, 6.87, 10.93], [4.45, 11.62, 8.2], [8.19, 2.82, 5.75], [1.34, 5.35, 3.68], [9.32, 4.06, 3.91], [6.17, 5.86, 12.01], [5.74, 8.75, 10.77], [5.25, 13.92, 7.96], [4.1, 3.22, 5.66], [12.41, 5.71, 2.98], [3.84, 8.65, 3.2], [7.34, 12.44, 11.17], [2.76, 3.14, 12.01], [10.62, 3.21, 14.25], [0.61, 4.38, 12.35], [5.14, 5.4, 5.06], [0.21, 3.77, 0.42], [7.26, 4.63, 1.09], [6.98, 3.76, 13.06], [7.29, 0.02, 9.52], [13.25, 0.39, 0.97], [3.51, 10.59, 4.68], [0.12, 10.01, 12.07], [11.71, 3.66, 4.16], [0.78, 7.92, 0.33], [6.92, 7.35, 8.4], [7.2, 5.27, 9.77], [7.39, 0.89, 1.52], [5.97, 1.46, 11.1], [5.08, 4.21, 8.92]], "Ge": [[10.69, 11.78, 11.81], [0.2, 1.97, 6.48], [5.96, 2.82, 2.09], [2.63, 3.27, 3.68], [1.89, 13.57, 4.38], [13.45, 12.1, 0.7], [11.52, 9.69, 3.03], [9.9, 4.36, 8.37], [13.23, 0.01, 9.44], [7.63, 9.79, 3.92], [9.49, 12.98, 1.38], [12.98, 11.08, 6.8], [3.08, 6.76, 4.68], [1.48, 5.72, 1.27], [10.74, 7.4, 3.57], [13.97, 9.95, 3.5], [1.73, 9.31, 2.1], [11.75, 4.6, 6.46], [4.94, 6.18, 7.42], [6.26, 10.88, 9.66], [4.03, 5.07, 11.0], [4.03, 0.59, 9.88], [12.29, 4.94, 0.65], [8.93, 2.84, 1.8], [3.49, 8.62, 9.69], [10.43, 6.28, 11.56], [1.8, 10.48, 10.29], [5.95, 8.44, 0.84], [9.31, 4.05, 12.26], [2.85, 7.63, 13.2], [11.97, 1.3, 13.34], [10.66, 9.7, 8.62], [6.07, 2.3, 4.5]], "Sb": [[6.78, 14.02, 3.96], [5.55, 13.65, 12.82], [4.29, 12.35, 2.79], [11.09, 7.31, 6.29], [2.2, 0.21, 6.93], [8.16, 7.35, 2.85]], "Te": [[9.73, 2.31, 10.34], [8.27, 6.59, 6.26], [9.33, 8.54, 10.75], [10.97, 12.74, 9.32], [12.07, 7.07, 13.44], [9.76, 14.06, 13.11], [8.99, 0.31, 5.58], [11.25, 0.38, 2.6], [14.05, 8.78, 5.85], [8.5, 7.99, 0.09], [12.79, 2.98, 11.34], [0.53, 1.65, 3.84], [0.1, 4.54, 7.01], [8.29, 10.92, 7.97], [6.68, 11.0, 1.65], [11.01, 10.77, 0.68], [13.71, 8.99, 9.77], [12.24, 0.78, 7.0], [0.82, 12.26, 8.31], [3.95, 5.71, 0.35], [13.4, 12.46, 12.26], [3.53, 2.22, 1.45], [2.8, 7.7, 7.21], [2.12, 2.35, 9.58], [3.04, 13.09, 11.58], [13.71, 12.4, 4.43], [4.62, 9.7, 12.98], [2.33, 11.55, 0.88], [5.81, 10.53, 6.03], [9.94, 10.97, 4.7], [11.98, 5.67, 9.56]]}}, "density": {"method": "The volume that VASP's r²SCAN+rVV10 gave after the learned potential's quench.", "known_error": "It was about 4% under the measured density in 32 chalcogenide glasses and films.", "g_per_cm3": 5.35}, "thermal_conductivity": {"method": "Calculated by the harmonic theory of Allen and Feldman, in r²SCAN+rVV10 without spin, by our plane-wave PAW DFT code. That relaxed the cell's atoms again at its volume, to 0.003 eV/Å, and found its force constants by perturbation theory, at 300 eV and Γ. They were interpolated to 4×4×4 wavevectors. The long-ranged forces of the Born charges are left out in this cell, where the filled and empty levels at that k-point, which may be a defect's, lie within 0.5 eV, and the levels there are smeared by 0.05 eV. A mode's diffusivity sums its couplings to the others by the heat flux, and we gave that sum's delta function a Gaussian's standard deviation of 0.39 meV, which is four spacings of the lower half of the modes. The modes have Bose–Einstein statistics, and the structure is frozen at every temperature. Anharmonicity, the long free paths of sound waves, any electrons' heat and a film's interfaces are left out.", "known_error": "It usually reads low, and it failed its check on changes. For about 35 chalcogenide glasses and films at room temperature, it gave a median of about 0.75 of the measured value, and 0.6 to 1.15 for eight in ten. Most bulk selenides read about 0.7, as did Ge₂Sb₂Te₅, the best-measured film, while one laboratory's films and two Te-rich glasses mostly read high. It followed the changes among bulk Ge–Ga–Se glasses, but among like tellurides it did worse than assuming none. Other temperatures are unchecked, and many such glasses soften or crystallise below 600 K.", "at_300_k_w_per_m_k": 0.162, "along_x_y_and_z_at_300_k_w_per_m_k": [0.173, 0.146, 0.167], "by_temperature_w_per_m_k": {"100 K": 0.148, "150 K": 0.156, "200 K": 0.159, "250 K": 0.161, "300 K": 0.162, "400 K": 0.163, "500 K": 0.163, "600 K": 0.163}}, "run_times": ["r²SCAN+rVV10 relaxation, perturbation theory and Allen–Feldman sums in our DFT code (100 atoms): 964 s on 16 vCPUs (AMD EPYC)."]}